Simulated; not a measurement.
{"formula": "YSc2S", "space_group": "R3m", "property": "a calculation that gave no result", "of": {"calculation": "a calculation of field gradients", "settings": {"element": "Sc", "spin_orbit": false}}, "method": {"name": "a calculation of field gradients, for the crystal as relaxed in r²SCAN", "program": "dft"}, "notes": ["The remaining notes are on the crystal's structure and ground state.", "r²SCAN can give a metal moments that are too large, or that the real one lacks, and can choose the wrong order."], "caution": "The crystal's structure or ground state is in some doubt; see the notes after the results.", "structure": {"cell": {"a": 3.562, "c": 25.996}, "sites": [["Y", "3a", 0, 0, 0], ["Sc", "3a", 0, 0, 0.2246], ["Sc", "3a", 0, 0, 0.4419], ["S", "3a", 0, 0, 0.8336]], "relaxed_in": "r²SCAN", "starting_structure": "a calculated one from the Alexandria database"}, "ground_state": {"method": "r²SCAN", "program": "dft", "energy_above_hull_meV_per_atom": 103, "magnetic_order": "ferromagnetic", "kind_of_order_is_decided_in_this_method": false}, "notes_on_the_results": {"notes": ["The electrons settled in another state when they were calculated again.", "The remaining notes are on the crystal's structure and ground state.", "The magnetic order is undecided, since the lowest states are too close to rank with confidence."]}, "run_times": {"this_calculation": ["r²SCAN single point with electric field gradients, 3 runs (4 atoms, spin-polarised): from 3.8 min to 9.3 min (both of those: 5,488 k-points) on 16 vCPUs (Intel Xeon), summing to 18 min."]}}